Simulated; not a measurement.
{"formula": "CaTiO3", "space_group": "P4mm", "property": "effective masses", "method": {"name": "r²SCAN without spin–orbit coupling or phonons, as the bare bands' conductivity masses, averaged over each edge's carriers at 300 K", "program": "The DFT code and BoltzTraP2 26.3.1", "known_error": "In our tests against HSE06 with spin–orbit coupling, r²SCAN's mean masses were 8% off for the electrons of 12 semiconductors and 13% off for the holes of nine, which were mostly too light."}, "notes": ["A carrier's mass is the harmonic mean over directions.", "The distance to the next band is the least at one k-point, among the states within 0.1 eV of the edge.", "The remaining notes are on the crystal's structure and ground state.", "The gap in r²SCAN is typically 20 to 30% too narrow, by our tests."], "structure": {"cell": {"a": 3.818, "c": 4.024}, "sites": [["Ca", "1a", 0, 0, 0], ["Ti", "1b", 0.5, 0.5, 0.4465], ["O", "1b", 0.5, 0.5, 0.8925], ["O", "2c", 0.5, 0, 0.3749]], "relaxed_in": "r²SCAN", "starting_structure": "a calculated one from the Open Quantum Materials Database"}, "values": {"electron_mass_mₑ": 0.73, "electron_masses_by_direction_mₑ": {"in the ab plane": 0.5, "along c": 9.9}, "electron_density_of_states_mass_mₑ": 1.3, "effective_density_of_conduction_states_at_300_K_per_cm3": 3.6e+19, "conduction_bottom_at": "Γ", "distance_to_the_next_conduction_band_eV": 0.91, "hole_mass_mₑ": 1.5, "hole_masses_by_direction_mₑ": {"in the ab plane": 1.0, "along c": 14}, "hole_density_of_states_mass_mₑ": 3.0, "effective_density_of_valence_states_at_300_K_per_cm3": 1.3e+20, "valence_top_at": "A", "distance_to_the_next_valence_band_eV": 0.07}, "ground_state": {"method": "r²SCAN", "program": "dft", "energy_above_hull_meV_per_atom": 55, "magnetic_order": "none"}, "notes_on_the_results": {"notes": ["The remaining notes are on the crystal's structure and ground state.", "The crystal lies 55 meV per atom above another structure of this formula, a measured one (COD 1567488) in space group Pnma."]}, "run_times": {"this_property": ["r²SCAN single point with band energies, 6 runs (5 atoms, 150 k-points): from 5 s (bands at 34 k-points) to 10 s (bands at 320 k-points) on 4 vCPUs (AMD EPYC), summing to 47 s.", "BoltzTraP2, band interpolation and Boltzmann transport (5 atoms, 4 bands, 621 irreducible k-points): 41 s on 4 vCPUs (AMD EPYC).", "Together these used 5.9 vCPU-minutes."]}}